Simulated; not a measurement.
{"what": "The least recoil energy that knocks TiO₃ off a surface, as in sputtering and in the ion step of plasma atomic layer etching", "surface": "bare TiN(100), then modified (N replaced by 2 O: 2 in the cell, or 2.8 per nm²)", "kick": "It's given to the group TiO₃, led by its Ti, with ligands that it shared with its neighbours, along the outward normal. All its atoms get the same velocity, whereas a real collision usually hits one. Of a recoil of the Ti alone, only 50% would be the motion of the group as a whole, so its threshold could be quite different.", "series": "Other records change the material, its ending, the modifier, its coverage, the kicked atoms or the angle.", "method": "Born–Oppenheimer molecular dynamics in plane-wave PAW DFT, with r²SCAN in VASP, a cutoff of 400 eV and no dipole correction. It has a shifted 2×2 mesh, Gaussian smearing of 0.2 eV, whose free energy it follows, and the PAW files N, O and Ti_pv.", "search": "The kicked atoms are given one common velocity, and the rest start still, at 0 K. Velocity Verlet moves them on VASP's forces, with no thermostat and a time step that keeps each move under about 0.1 Å. As bonds stretch, the electrons are solved again from spin-polarised starts, and a lower state is taken. A trial near the threshold then goes back to about where that state became the lower. The energy that it still gains is added to the outward motion of the kicked atoms and their ligands. A trial ends once the leading atom has turned back, or has come clear, with whatever it carries, by 2.5 Å more than the covalent radii's sum and at least 4 Å, or by 0.8 Å less once it's over the whole slab and pulled by under 0.2 eV/Å. One that does neither in 1.6 ps or 700 steps, or that nears the slab's next image, counts as not leaving. One that is clear counts as leaving if it has energy to spare. That is its kinetic energy along the normal, less the binding that remains and the numerical drift of the total energy, of which a hot molecule, or one with atoms that weren't kicked, is charged only its rise's share. The binding comes from the slab and the fragment calculated apart, each neutral and as it stands. Kicks are tried until one that takes it off and one that doesn't lie within 6%. That assumes that a stronger kick never does less, which can fail where the atom runs into others or can take them with it. Where that seemed likely, a weaker kick was tried too.", "limits": "This is one site and one direction, and counts only the first flight. What leaves is taken to be neutral, and the electrons stay in their lowest state that was found. Their total spin is free to change, which a real flight may be too quick for, and would then cost more. There are no vibrations, which would spread the threshold, and no spin–orbit coupling, which would lower it for a heavy open-shell atom. It isn't the ion energy at which sputtering begins, since an ion passes on only part of its energy, and that has to be turned outwards.", "check_against_measurements": "Three thresholds in r²SCAN were checked against electron-beam damage. A threshold's largest part is the energy to free an atom, which was checked by 24 elements' cohesive energies, without zero-point or spin–orbit terms. In r²SCAN those are a mean of 0.36 eV (6%) off, and the differences between elements 0.51 eV (25%), of which 94% have the right sign. The three thresholds meet the marks that were set beforehand, and those differences miss theirs, of 20%. Neither check has a surface of this sort, so it's unchecked.", "slab": "Ti₃₂N₃₀O₄, over 71 Å². The slab was cut from the bulk crystal, with 4 atomic layers. The lowest 2 are held at the bulk's places. The modified layer is the lowest, in r²SCAN+rVV10 in our DFT code, of those that learned potentials proposed after 5,909 trial structures. A plasma leaves a layer that is less ordered, and often thicker. Its lattice is r²SCAN+rVV10's, from our DFT code. Its free atoms were relaxed in r²SCAN in VASP, to a largest force of 0.04 eV/Å.", "threshold_in_r²SCAN": {"eV": 19.0, "between_eV": [18.94, 19.26], "found": "where the spare energy vanishes, by interpolation", "the_Ti_leaves_just_above_it_as": "TiO₃", "ratio_to_the_frozen_removal_energy": 1.18}, "the_kicked_atoms": {"about": "In r²SCAN, before the kick. Bonds are judged by distance, up to 1.25 times the covalent radii's sum, but none is counted between a compound's cations, and only one for an H on a non-metal. Bader's charges scatter by about 0.1 e between like atoms.", "kicked_mass_Da": 95.9, "depth_of_the_Ti_under_the_highest_atom_Å": 1.64, "bonds_to_the_rest_Å": {"Ti–N": [2.16, 2.16, 2.61], "O–Ti": [2.15, 2.15, 2.17, 2.17, 2.22, 2.22, 2.22, 2.22]}, "bonds_within_the_group_Å": {"Ti–O": [1.64, 2.17, 2.17]}, "Bader_charges_e": {"the_kicked_Ti": 1.99, "the_whole_group": -1.64, "mean_of_the_atoms_that_hold_it": {"N": -1.71, "Ti": 1.81}}}, "frozen_removal_energy": {"about": "The energy to take the kicked atoms far away with every atom frozen, theirs and the slab's, as single points on the r²SCAN structure. The slab and the free atoms are each neutral, and each the lowest that a few starting spins led to. The other methods start from r²SCAN's electronic states, and only rVV10 has long-range dispersion. Nothing relaxes, so it's more than a desorption energy.", "eV": {"r²SCAN": 16.07, "r²SCAN+rVV10": 16.61, "PBEsol": 16.31, "RPBE": 13.58}, "the_methods": "agree that it costs energy", "spread_eV": 3.03, "spread_%_of_r²SCAN's": 18.8, "moments_in_r²SCAN_μB": {"free TiO₃": 2, "the slab that is left": 0.15}}, "trials_in_r²SCAN": [{"kick_eV": 17.95, "outcome": "the Ti turned back", "after_fs": 187, "steps_calculated": 78, "highest_rise_of_the_group's_centre_Å": 3.49, "gained_by_changes_of_spin_state_eV": 0.01, "drift_of_the_total_energy_%_of_the_kick": 0.1}, {"kick_eV": 18.94, "outcome": "TiO₃ comes clear, but would fall back", "after_fs": 189, "steps_calculated": 81, "highest_rise_of_the_group's_centre_Å": 4.71, "kinetic_energy_along_the_normal_eV": 0.81, "binding_that_remains_eV": 0.82, "spare_eV": -0.05, "gained_by_changes_of_spin_state_eV": 0.03, "drift_of_the_total_energy_%_of_the_kick": 0.3}, {"kick_eV": 19.26, "outcome": "TiO₃ leaves", "after_fs": 178, "steps_calculated": 78, "highest_rise_of_the_group's_centre_Å": 4.77, "kinetic_energy_along_the_normal_eV": 1.1, "binding_that_remains_eV": 0.51, "spare_eV": 0.59, "gained_by_changes_of_spin_state_eV": 0.04, "drift_of_the_total_energy_%_of_the_kick": 0.0}, {"kick_eV": 20.67, "outcome": "TiO₃ leaves", "after_fs": 149, "steps_calculated": 73, "highest_rise_of_the_group's_centre_Å": 4.9, "kinetic_energy_along_the_normal_eV": 2.33, "binding_that_remains_eV": 0.3, "spare_eV": 2.03, "gained_by_changes_of_spin_state_eV": 0.01, "drift_of_the_total_energy_%_of_the_kick": 0.0}, {"kick_eV": 22.79, "outcome": "TiO₃ leaves", "after_fs": 126, "steps_calculated": 71, "highest_rise_of_the_group's_centre_Å": 5.06, "drift_of_the_total_energy_%_of_the_kick": 1.4}], "the_slowest_flight_that_left": {"about": "In r²SCAN, after the kick of 19.26 eV. The rise, the kinetic energy and the pull are along the normal, for the centre of mass of the kicked atoms with any ligands that hung on them, less any that have broken away. Their moment is that within the PAW spheres, which hold only part of it.", "columns": ["fs", "rise_Å", "kinetic_energy_eV", "the_cell's_potential_energy_eV", "pull_back_eV_per_Å", "moment_μB"], "rows": [[8.57, 0.52, 17.47, 1.75, 5.99, 0.0], [17.62, 1.03, 13.76, 4.97, 8.1, 0.0], [27.25, 1.5, 9.97, 7.57, 7.61, 0.0], [39.85, 2.01, 6.62, 9.3, 5.47, 0.0], [54.91, 2.5, 4.28, 12.16, 4.27, 0.0], [76.51, 3.06, 2.58, 15.43, 2.06, 0.75], [98.7, 3.52, 1.81, 15.3, 1.33, 0.83], [127.68, 4.02, 1.22, 16.7, 0.87, 0.9], [161.36, 4.52, 1.09, 16.66, 0.17, 1.27]], "hardest_pull_eV_per_Å": 8.24, "at_a_rise_of_Å": 1.19, "as_TiO₃_comes_clear": {"angle_from_the_normal_deg": 0, "kinetic_energy_of_its_sideways_motion_eV": 0.0, "kinetic_energy_of_its_rotation_and_vibration_eV": 0.18, "kinetic_energy_of_the_slab_eV": 2.34, "largest_move_of_an_atom_of_the_slab_Å": 0.49}}, "tests_of_the_method": {"The frozen removal energy in r²SCAN on a shifted 4×4 mesh": {"eV": 16.21, "difference_eV": 0.15, "difference_%": 0.9}}, "structure": {"about": "In Å, with atoms counted from 0.", "cell": [[8.449, 0.0, 0.0], [0.0, 8.449, 0.0], [0.0, 0.0, 22.4]], "symbols": ["Ti", "Ti", "Ti", "Ti", "Ti", "Ti", "Ti", "Ti", "N", "N", "N", "N", "N", "N", "N", "N", "Ti", "Ti", "Ti", "Ti", "Ti", "Ti", "Ti", "Ti", "N", "N", "N", "N", "N", "N", "N", "N", "Ti", "Ti", "Ti", "Ti", "Ti", "Ti", "Ti", "Ti", "N", "N", "N", "N", "N", "N", "N", "N", "Ti", "Ti", "Ti", "Ti", "Ti", "Ti", "Ti", "Ti", "N", "N", "N", "N", "N", "N", "O", "O", "O", "O"], "positions": [[2.112, 4.224, 2.0], [4.224, 6.336, 2.0], [2.112, 0.0, 2.0], [4.224, 2.112, 2.0], [6.336, 4.224, 2.0], [0.0, 6.336, 2.0], [6.336, 0.0, 2.0], [0.0, 2.112, 2.0], [4.224, 4.224, 2.0], [6.336, 6.336, 2.0], [4.224, 0.0, 2.0], [6.336, 2.112, 2.0], [0.0, 4.224, 2.0], [2.112, 6.336, 2.0], [0.0, 0.0, 2.0], [2.112, 2.112, 2.0], [4.224, 4.224, 4.112], [6.336, 6.336, 4.112], [4.224, 0.0, 4.112], [6.336, 2.112, 4.112], [0.0, 4.224, 4.112], [2.112, 6.336, 4.112], [0.0, 0.0, 4.112], [2.112, 2.112, 4.112], [6.336, 4.224, 4.112], [0.0, 6.336, 4.112], [6.336, 0.0, 4.112], [0.0, 2.112, 4.112], [2.112, 4.224, 4.112], [4.224, 6.336, 4.112], [2.112, 0.0, 4.112], [4.224, 2.112, 4.112], [6.337, 4.293, 6.268], [0.0, 6.337, 6.207], [6.337, -0.068, 6.268], [0.0, 2.112, 6.338], [2.112, 4.293, 6.268], [4.224, 6.337, 6.207], [2.112, -0.068, 6.268], [4.224, 2.112, 6.338], [0.0, 4.226, 6.266], [2.112, 6.337, 6.254], [0.0, -0.002, 6.266], [2.112, 2.112, 6.281], [4.224, 4.226, 6.266], [6.337, 6.337, 6.254], [4.224, -0.002, 6.266], [6.336, 2.112, 6.281], [0.0, 4.118, 8.296], [2.113, 6.337, 8.866], [0.0, 0.106, 8.296], [2.112, 2.112, 8.303], [4.225, 4.118, 8.296], [6.338, 6.337, 8.867], [4.225, 0.106, 8.296], [6.337, 2.112, 8.303], [2.112, 4.232, 8.39], [4.224, 2.112, 8.509], [6.337, -0.008, 8.39], [0.0, 2.112, 8.509], [2.112, -0.008, 8.39], [6.337, 4.232, 8.39], [2.115, 6.337, 10.509], [8.449, 6.337, 8.358], [6.34, 6.337, 10.509], [4.225, 6.337, 8.358]], "held_atoms": [0, 1, 2, 3, 4, 5, 6, 7, 8, 9, 10, 11, 12, 13, 14, 15, 16, 17, 18, 19, 20, 21, 22, 23, 24, 25, 26, 27, 28, 29, 30, 31], "kicked_atoms": [49, 62, 63, 65], "direction_of_the_kick": [0, 0, 1], "moves_of_over_0.2_Å_by_the_end_of_the_trial_at_19.26_eV": {"Ti 32": [0.0, 0.03, 0.38], "Ti 34": [0.0, -0.03, 0.38], "Ti 36": [0.0, 0.02, 0.2], "Ti 38": [0.0, -0.02, 0.2], "Ti 48": [0.02, 0.07, 0.25], "Ti 49": [0.0, 0.0, 4.8], "Ti 50": [0.02, -0.07, 0.25], "Ti 52": [-0.03, 0.07, 0.25], "Ti 53": [0.0, 0.0, 0.48], "Ti 54": [-0.03, -0.07, 0.25], "Ti 55": [0.0, 0.0, 0.37], "N 58": [0.0, 0.0, 0.31], "N 61": [0.0, 0.0, 0.31], "O 62": [-0.01, 0.0, 4.84], "O 63": [0.35, 0.0, 4.71], "O 64": [-0.01, 0.0, 0.49], "O 65": [-0.36, 0.0, 4.71]}}, "run_times": ["r²SCAN relaxation in VASP (66 atoms): 1,972 s on 32 vCPUs (AMD EPYC).", "single point in VASP (r²SCAN), 8 runs (62 to 66 atoms): 292 to 998 s each on 32 vCPUs (AMD EPYC, Intel Xeon).", "single points of a free atom or molecule in VASP, in several spin states (r²SCAN), 5 runs (4 atoms): 158 to 442 s each on 16 vCPUs (AMD EPYC, Intel Xeon).", "a leg of a r²SCAN trajectory in VASP, 14 runs (66 atoms): 2,598 to 9,279 s each on 32 vCPUs (AMD EPYC, Intel Xeon).", "single points in VASP (r²SCAN, r²SCAN+rVV10, PBEsol, RPBE), 2 runs (62 to 66 atoms): 215 to 565 s each on 32 vCPUs (AMD EPYC).", "single points of a free atom or molecule in VASP, in several spin states (r²SCAN, r²SCAN+rVV10, PBEsol, RPBE) (4 atoms): 453 s on 16 vCPUs (AMD EPYC).", "r²SCAN single point in VASP, with Bader's charges by critic2 (66 atoms): 188 s on 32 vCPUs (AMD EPYC)."]}